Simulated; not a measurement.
{"material": "A free film of monoclinic (P2₁/c) ZrO2 with (-111) faces, 2 layers of cations thick, at its crystal's own lattice, bare", "series": ["A free film of monoclinic (P2₁/c) ZrO2 with (-111) faces, at its crystal's own lattice, bare. What changes is the thickness.", "A free film of a compound in the phase monoclinic (P2₁/c) with (-111) faces, 2 layers of cations thick, at its crystal's own lattice, bare. What changes is the compound.", "A free film of monoclinic (P2₁/c) ZrO2 with (-111) faces, 2 layers of cations thick, bare. What changes is the strain.", "A free film of monoclinic (P2₁/c) ZrO2 with (-111) faces, 2 layers of cations thick, at its crystal's own lattice, with both faces ended alike. What changes is the ending.", "A free film of ZrO2 with faces that come from the fluorite cube's {111}, 2 layers of cations thick, at its crystal's own lattice, bare. What changes is the phase and its face."], "method": "Plane-wave PAW DFT in VASP 6.6.1, with static nuclei and a 600 eV cutoff, on a neutral periodic film of Zr8O16 with 14 Å of vacuum and a dipole correction. It was cut from the crystal's r²SCAN+rVV10 structure (indexed on a cell of 5.130, 5.234 and 5.291 Å at 90.0°, 99.1° and 90.0°), with a face of 6.760 × 7.328 Å at 63.6°. Energies are on a 1×2 k-mesh that is shifted off Γ. Levels are on a 2×2 one with Γ, which can miss a band's edge, and so are HSE06's energies, as differences from r²SCAN+rVV10's. One-shot HSE06 is HSE06's energy and levels on r²SCAN+rVV10's orbitals, without self-consistency. There is no vibrational energy, substrate or electrode. The learned potential PET-MAD, with an electrostatic term of ours, relaxed 260 arrangements of a face on 1 cut between the layers of cations, with the inside held, and then 10 whole films. It also relaxed 3 starts made from the forms that like films take at another thickness or strain, in a smaller cell or in a like compound. With steps from PET-MAD, r²SCAN+rVV10 relaxed 1 structure. No larger cell was searched, and no other phase unless this film or a like one fell into it. Every atom was free, with no symmetry. The other functionals' values are single points on that structure and on its crystal's. By our own marks, a film keeps its phase if at most a twentieth of its middle layers' bonds break, as few are new, and as vectors they lie within 0.42 Å of the crystal's on average. A bond that moves by over 1.2 Å counts as broken.", "known_errors": ["r²SCAN+rVV10's bare surface energies, as means over Wulff shapes, against 17 measured on oxides, nearly all by calorimetry on powders: 28% off on average (our mark is 25%), and 7 are too large in size; the changes between them are 79% off (mark 50%), and 37 of 49 go the right way. This missed our marks. The measurements disagree too: monoclinic ZrO2 has 3.45 J/m² by its heat of solution (Radha et al., 2009), and 1.93 by that of adsorbing water (Drazin and Castro, 2015).", "r²SCAN+rVV10's shifts of the outer atoms, against 18 from diffraction on TiO2, Al2O3, MgO and ZnO: 64% off on average (our mark is 40%), and 12 are too large in size; 16 of 18 have the right sign. This missed our marks.", "The crystals' ionisation energies in HSE06, one-shot or self-consistent, against 9 from photoemission on oxides and GaN: 7% off on average (our mark is 10%), and 3 are too large in size; the changes between them are 71% off (mark 50%), and 24 of 27 go the right way. This missed our marks.", "A search with twice the effort, from another seed, found a lower form, by over 0.02 J/m², in 0 of 40 bare films that keep their phase. The largest gain was 0.00 J/m², or 0% of their mean surface energy.", "The records give the forms so found, but a film with no such start may have missed as much.", "In PBEsol, Quantum ESPRESSO's energies for each area differ from VASP's by 1.1% on average, in 82 of our bare films.", "On average over the 319 of our bare ZrO2 films that had both, one-shot HSE06 differs from self-consistent HSE06 by 0.2% in the energy for each area, +0.05 eV (+0.6%) in the ionisation energy and +0.12 eV (+2.4%) in the gap."], "thickness_at_the_crystal's_density_nm": 0.63, "r²SCAN+rVV10_phase": "Of the 34 bonds that its middle has as cut, it has broken 0, and it has made 0 new. As vectors they lie 0.19 Å from the crystal's. The coordination there is 5.8. So it keeps its phase.", "energies": {"about": "The film's energy over that of its crystal, for the area of its two faces, so it's their mean.", "surface_energy_J_per_m2": {"r²SCAN+rVV10": 1.321, "r²SCAN": 1.112, "PBEsol": 1.056, "LDA": 1.267, "one-shot HSE06": 1.017, "HSE06": 1.016, "spread_as_percent_of_the_main_value": 23}, "the_compound's_usual_phase": "monoclinic (P2₁/c)", "the_film's_energy_over_that_phase's_crystal_meV_per_cation": {"r²SCAN+rVV10": 914.5, "r²SCAN": 769.8, "PBEsol": 731.5, "LDA": 877.4, "one-shot HSE06": 704.0, "HSE06": 703.4}}, "r²SCAN+rVV10_stress": {"about": "The film's stress beyond its crystal's, as the mean of its two faces. It's positive where a face would shrink, and x is along the cell's first axis.", "surface_stress_N_per_m": {"xx": 3.59, "yy": 2.34, "xy": 0.0}}, "levels_eV": {"the_top's_vacuum_over_the_bottom's": {"r²SCAN+rVV10": 0.0, "r²SCAN": 0.0, "PBEsol": 0.0, "LDA": 0.0, "HSE06": 0.0}, "about_the_edges": "Against the vacuum beside each face. The film's own edges are its last filled and first empty levels, wherever in the film they lie. The crystal's edges are those of the bulk, placed by the mean potential at the middle layers' cations, so they leave out surface states and confinement.", "the_film's_own_edges": {"r²SCAN+rVV10": {"top": {"ionisation_energy": 6.78, "electron_affinity": 2.61}, "bottom": {"ionisation_energy": 6.78, "electron_affinity": 2.61}, "gap": 4.17}, "one-shot HSE06": {"top": {"ionisation_energy": 7.53, "electron_affinity": 2.15}, "bottom": {"ionisation_energy": 7.53, "electron_affinity": 2.15}, "gap": 5.37}, "HSE06": {"top": {"ionisation_energy": 7.48, "electron_affinity": 2.21}, "bottom": {"ionisation_energy": 7.47, "electron_affinity": 2.21}, "gap": 5.26}}, "the_crystal's_edges": {"r²SCAN+rVV10": {"top": {"ionisation_energy": 6.97, "electron_affinity": 2.82}, "bottom": {"ionisation_energy": 6.97, "electron_affinity": 2.82}, "gap": 4.15}, "one-shot HSE06": {"top": {"ionisation_energy": 7.71, "electron_affinity": 2.4}, "bottom": {"ionisation_energy": 7.71, "electron_affinity": 2.4}, "gap": 5.31}, "HSE06": {"top": {"ionisation_energy": 7.67, "electron_affinity": 2.45}, "bottom": {"ionisation_energy": 7.67, "electron_affinity": 2.45}, "gap": 5.22}}, "a_triplet's_energy_over_this_state_in_r²SCAN+rVV10": "about 4.5. "}, "r²SCAN+rVV10_structure": {"about": "Coordinations are Hoppe's effective ones, with their weighted bond lengths. An anion's charge is Bader's, with its hydrogens'. A face's anions are those down to 1.2 Å under its outer layer of cations.", "space_group_within_0.05_A": "P-1", "its_cut_leaves_two_like_faces": true, "the_crystal": {"coordination": 6.7, "bond_A": 2.143, "bader_charge_e": 2.68, "anions": ["4 O on 3 cations at 2.10 Å, -1.31 e", "4 O on 4 cations at 2.21 Å, -1.36 e"]}, "layers_of_cations_from_the_top": {"coordination": [5.8, 5.8], "bond_A": [2.123, 2.123], "bader_charge_e": [2.64, 2.64]}, "spacings_between_them_A": [3.186], "their_changes_from_the_crystal's_percent": [0.8], "each_face's_anions_and_any_foreign_ones_inside": {"top": ["1 O on 2 cations at 1.98 Å, -1.21 e", "4 O on 3 cations at 2.15 Å, -1.34 e", "2 O on 4 cations at 2.21 Å, -1.36 e"], "bottom": ["1 O on 2 cations at 1.98 Å, -1.21 e", "4 O on 3 cations at 2.16 Å, -1.34 e", "2 O on 4 cations at 2.21 Å, -1.36 e"]}, "cell_A": [[6.76, 0.0, 0.0], [3.255, 6.566, 0.0], [0.0, 0.0, 19.6]], "fractional_positions": {"O": "0.6866 0.3249 0.6429; 0.0714 0.4490 0.6220; 0.6006 0.9654 0.6165; 0.3049 0.6255 0.5956; 0.0376 0.9928 0.5867; 0.7161 0.6375 0.5442; 0.2654 0.1620 0.5336; 0.6265 0.2713 0.5153; 0.0078 0.7121 0.4847; 0.3689 0.8214 0.4664; 0.9183 0.3458 0.4558; 0.5968 0.9906 0.4133; 0.3295 0.3578 0.4045; 0.0338 0.0180 0.3835; 0.5630 0.5345 0.3780; 0.9477 0.6584 0.3571", "Zr": "0.4364 0.3030 0.5991; 0.9480 0.7499 0.5852; 0.8995 0.3095 0.5708; 0.3925 0.8514 0.5700; 0.2420 0.1318 0.4300; 0.7349 0.6738 0.4292; 0.6863 0.2336 0.4148; 0.1978 0.6805 0.4009"}}, "run_times": ["a crystal's r²SCAN+rVV10 relaxation in VASP, with steps from PET-MAD, 10 runs (12 to 24 atoms): 274 to 1,537 s each on 16 vCPUs (AMD EPYC, Intel Xeon).", "a search of the faces with the learned potential PET-MAD, 2 runs (24 atoms): 94 to 149 s each on 16 vCPUs (AMD EPYC).", "a film's r²SCAN+rVV10 relaxation in VASP, with steps from PET-MAD (24 atoms): 423 s on 8 vCPUs (Intel Xeon).", "relaxations with the learned potential PET-MAD (24 atoms): 41 s on 8 vCPUs (Intel Xeon).", "a film's single points in VASP, in r²SCAN+rVV10, r²SCAN, PBEsol and the LDA, with Bader's charges by critic2 (24 atoms): 558 s on 8 vCPUs (AMD EPYC).", "a film's r²SCAN+rVV10 single point in VASP, as a triplet (24 atoms): 642 s on 8 vCPUs (AMD EPYC).", "a film's one-shot HSE06 single point in VASP, after one in r²SCAN+rVV10 (24 atoms): 241 s on 16 vCPUs (AMD EPYC).", "a film's HSE06 single point in VASP, after one in r²SCAN+rVV10 (24 atoms): 1,274 s on 16 vCPUs (AMD EPYC).", "a crystal's single points in VASP, in r²SCAN+rVV10, r²SCAN, PBEsol and the LDA, with Bader's charges by critic2 (12 atoms): 253 s on 8 vCPUs (AMD EPYC).", "a crystal's one-shot HSE06 single point in VASP, after one in r²SCAN+rVV10, 2 runs (12 atoms): 197 to 276 s each on 8 vCPUs (AMD EPYC).", "a crystal's HSE06 single point in VASP, after one in r²SCAN+rVV10, 2 runs (12 atoms): 1,028 to 1,148 s each on 32 vCPUs (AMD EPYC).", "a crystal's single points in VASP, in r²SCAN+rVV10, r²SCAN, PBEsol and the LDA, with Bader's charges by critic2 (12 atoms): 179 s on 16 vCPUs (AMD EPYC).", "a crystal's r²SCAN+rVV10 relaxation in VASP, with steps from PET-MAD, 2 runs (12 atoms): 330 to 446 s each on 8 vCPUs (Intel Xeon)."]}